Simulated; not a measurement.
{"formula": "CaMgSi2O6", "space_group": "C2/c", "property": "point defect", "of": {"defect": "Mg vacancy"}, "method": {"name": "r²SCAN supercell at one k-point, searched from several starting structures in PBEsol, corrected for its size, and set against HSE06's band edges", "program": "VASP 6.6.1, with our DFT code for the band edges and the permittivity, and pydefect 0.10.1 for the correction", "known_error": "This sort of defect wasn't checked systematically, but donors' levels deeper than 0.1 eV were 0.4 eV from measured ones on average, and anion vacancies' 0.6 eV, and localised holes were up to 0.8 eV too deep; formation energies were 0.5 eV off for Schottky and Frenkel pairs, nearly all in halides, and a like calculation of neutral oxygen vacancies was 0.8 eV off."}, "notes": ["Charges from +4 to −2 were calculated, in a supercell of 60 atoms whose images lie 9.6 Å apart. There, at one mean-value k-point, away from Γ, VASP relaxed 50 defect structures with PBEsol, and then, with r²SCAN, the best at each charge that the defect held. A relaxation stops, often at its first step in the second functional, once it is predicted to gain under 4 meV more in the first or 8 meV in the second, and that gain is counted. One that runs out of steps may have up to 50 meV left. The size correction (after Kumagai and Oba) uses a static permittivity of 6.0 to 7.0 by axis.", "The remaining notes are on the crystal's structure and ground state.", "The gap in r²SCAN is typically 20 to 30% too narrow, by our tests."], "caution": "Some of these results are doubtful; see the notes after them.", "structure": {"cell": {"a": 10.012, "b": 9.699, "c": 5.505, "beta": 110.84}, "sites": [["Ca", "4e", 0, 0.107, 0.25], ["Mg", "4e", 0, 0.7601, 0.25], ["Si", "8f", 0.1996, 0.417, 0.1987], ["O", "8f", 0.1143, 0.2751, 0.1114], ["O", "8f", 0.1272, 0.096, 0.6861], ["O", "8f", 0.1547, 0.4882, 0.4315]], "relaxed_in": "r²SCAN", "starting_structure": "a calculated one from the Materials Project"}, "values": {"host_band_gap_eV": 6.5, "stable_charges": null, "transition_levels": [{"charges": "0/-1", "above_valence_band_eV": null, "below_conduction_band_eV": null}, {"charges": "-1/-2", "above_valence_band_eV": 3.09, "below_conduction_band_eV": 3.41, "kind": "hole localised at the defect"}], "formation_energy_with_fermi_level_at_valence_band_top_eV": {"+4": null, "+1": 3.45, "0": null, "-1": 5.03, "-2": 8.12}, "formation_energy_with_fermi_level_in_mid_gap_eV": 1.61, "growth_for_these_energies": {"favours_the_defect": "most", "chemical_potentials_from_elements_at_0_K_eV": {"Mg": -5.24}, "in_equilibrium_with": ["the phases into which the crystal would decompose, in its place", "O₂ gas at 1000 K and 1 bar", "solid CaSiO₃ from the Materials Project", "solid Ca₃Mg₅Si₈O₂₄ from the Materials Project", "solid SiO₂ from the Materials Project"]}, "opposite_growth": {"chemical_potentials_from_elements_at_0_K_eV": {"Mg": -1.53}, "in_equilibrium_with": ["the phases into which the crystal would decompose, in its place", "elemental Si", "solid CaSiO₃ from the Materials Project", "solid Ca₃Mg₅Si₈O₂₄ from the Materials Project", "solid Mg₂SiO₄ from the Materials Project"], "adds_to_formation_energy_eV": 3.71}, "unpaired_electrons": {"-1": 1, "-2": 0}, "capture_of_a_carrier": {"charge_before": -1, "captures": "electron", "zero_phonon_line_eV": 3.41, "relaxation_energy_eV": 1.35, "mean_phonon_energy_meV": 81, "huang_rhys_factor": 16.6, "classical_barrier_to_nonradiative_capture_eV": 0.78, "emission_peak_if_radiative_eV": 2.06, "emission_width_at_300_K_eV": 0.82}}, "ground_state": {"method": "r²SCAN", "program": "our DFT code", "energy_above_hull_meV_per_atom": 80, "magnetic_order": "none"}, "notes_on_the_results": {"notes": ["Aligned by the mean electrostatic potential, HSE06's valence-band top lies 0.84 eV below r²SCAN's, and its conduction-band bottom 0.30 eV above r²SCAN's, whose gap is 5.36 eV with the supercell's settings. Unless it is said below, a deep level stays put while those edges move, so its depth changes by that edge's shift.", "The level (0/−1) isn't given: a further hole may well be held like the one before it, but this method can't show how deeply. At the level (−1/−2) the hole is localised on a single O (one with 1 Ca and 1 Si neighbours). Its energy is taken from the orbital that it empties, in the distorted cell with that orbital filled, since r²SCAN would spread it out, and moves with the valence-band top from r²SCAN to HSE06.", "At a charge of −2, its 4 nearest O (at first 1.94 to 2.00 Å away) move about 0.3 Å outwards. At a charge of +1, with one unpaired electron and 67% of the atoms' spin on one O, one O atom nearby moves 2.2 Å, into the empty site, and then has 1 O at 1.38 Å. At a charge of +4, one O atom nearby moves 1.7 Å, into the empty site, and then has 2 O at 1.42 to 1.61 Å, while one other O atom moves 1.7 Å towards the site, and 4 atoms have between them formed 2 O–O bonds of 1.42 Å. At a charge of −1 the defect has the localised hole. 86% of its orbital is on one O. The O's bond to Si, of 1.56 Å, lengthens by 0.09 Å, and its bond to Ca, of 2.13 Å, lengthens by 0.17 Å. The angle between those two bonds opens from 148° to 156°.", "These energies put the crystal 65 meV per atom above its competing phases of other formulas, so it is taken as level with them, which narrows the chemical potentials' range or fixes them.", "At a charge of −1 the defect can capture an electron from the conduction-band bottom, which frees 3.41 eV. The atoms then move, by 2.0 amu^½ Å in mass-weighted distance, and give 1.35 eV to phonons, so the emission peaks at 2.06 eV. Of that relaxation, 0.44 eV is the correction for the cell's size, mostly for the ions' polarisation beyond it. The motion and its forces are only those within the cell. By the forces that set off that motion, the phonons' mean energy is 81 meV, and so the Huang–Rhys factor is 17. That makes the band 0.78 eV wide at half its height in the cold, and 0.82 eV at 300 K. The two states' parabolas cross 0.78 eV up, which is the classical barrier to capture without light. Any error in HSE06's gap passes into these energies. Stiff modes rule the phonons' mean energy, so the Huang–Rhys factor is a lower bound. In our tests in GaN, this method's emission peaks were 0.15 to 0.9 eV too low.", "At a charge of +4, +2 and 0 at least one starting structure didn't settle, or rearranged the whole cell, and is left out. At a charge of 0 or above, the vacancy's holes can bond the anions around it in many ways. So further starting structures brought those anions together, or moved one towards the empty site. The most promising new structures, if any, were also relaxed in r²SCAN, and count where it finds them clearly lower. A still lower one isn't ruled out.", "Where this defect's charge is +4, +3 or +1, an atom has left its site, or a carrier lies some way off, so the defect has no clear centre. The size correction's point charge is then put at whichever of several places, among the defect's parts, makes the correction largest. One point charge describes so extended a defect only roughly, so those energies and their levels are less sure.", "States at a charge of +2 and 0 aren't counted, since this method can't put a further, loosely held hole on the same footing as the trapped first one.", "By this method a hole also traps itself in the perfect crystal, by 1.01 eV, so no more than the rest of its depth binds it to the defect. Whether a charge more positive than 0 is stable isn't known, since that turns on an energy that this method can't give.", "These numbers aren't settled, and are only for information. The charges that came out stable are +4, +1, −1 and −2.", "O₂ is taken as no richer than at 1000 K and 1 bar, and all else is at 0 K. With the Fermi level less than 2.45 eV below the conduction-band bottom its energy is below zero, so it would form until it had pushed the Fermi level back. No growth is in equilibrium with so unstable a crystal. Its own atoms' chemical potentials are on average 0.06 eV higher than those that are used, and one element's may be many times that, which would shift the formation energies, but not the levels.", "The size correction reaches 3.5 eV, so the energy at a charge of +4 and −2 is less sure. Only the nearest neighbours are listed, so longer bonds may be left out. HSE06 often makes so wide a gap too narrow, by a few tenths of an eV or, in the widest, by over 2 eV, so levels may lie further from one edge or both than is given, and one just inside the true gap may be missed. The edges' error also passes into the formation energies of charged states, and of those with a shallow or localised carrier.", "At one or more charges, the potentials at the distant atoms, on which the correction for the supercell's size is aligned, disagree among themselves. So that correction is unusually uncertain there, and the values that it's likeliest to spoil aren't given.", "The remaining notes are on the crystal's structure and ground state.", "The crystal lies 80 meV per atom above another structure of this formula, a measured one (COD 1000007) in space group C2/c too but with its atoms arranged differently."]}, "run_times": {"this_property": ["Our DFT code, r²SCAN single point (20 atoms, 36 k-points): 12 s on 4 vCPUs (AMD EPYC).", "Our DFT code, HSE06 single point with band energies (20 atoms, 24 k-points, bands at 1 k-point): 49 s on 16 vCPUs (AMD EPYC).", "Our DFT code, r²SCAN single point with band energies (20 atoms, 75 k-points, bands at 4 k-points): 17 s on 4 vCPUs (AMD EPYC).", "Our DFT code, r²SCAN DFPT Γ-point phonons, permittivity and Born charges with their ground state (20 atoms, 36 k-points, further k-points of its own for the field's response): 26 s on 16 vCPUs (AMD EPYC).", "pydefect, finite-size charge corrections, 58 runs: 2 to 4 s each on 4 vCPUs (AMD EPYC), summing to 2.2 min.", "Its runs, timed or not, include those on the perfect crystal, and any on an element, but not those behind its hull of competing phases."]}}